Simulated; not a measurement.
{"material": "amorphous Hf₀.₅Pr₀.₅O₁.₂₇N₀.₃₂ on GaN", "family": "amorphous insulators on GaN and silicon carbide", "design": {"channel": "GaN", "host": "Hf", "guest": "Pr", "share": 0.5, "nitrogen": 0.2}, "what": "one cell of amorphous Hf₀.₅Pr₀.₅O₁.₂₇N₀.₃₂", "formula": "Hf19Pr19N13O47", "method": "Quenched from the melt with the learned potential PET-MAD, which also gave the vibrations, and relaxed with its cell in r²SCAN (our DFT code). The gap with vibrations is from one snapshot, so its difference from the gap at rest is noisy. A gap is at Γ. It passes over one filled level for every 20 anions, and up to as many empty ones that are spread over fewer than ten atoms. The optical permittivity is from r²SCAN in VASP.", "check_against_measurements": {"summary": "Barriers for holes were compared with 18 photoemission values from three groups, mostly of simple oxides on GaN. A change of insulator within one group's values was 0.63 eV off, against 1.03 eV for predicting no change, but among the metal oxides alone it was hardly better than predicting no change. Barriers for electrons failed the same check (1.6 eV off, no better than no change), and oxynitrides, the interface's own dipole and the other properties are unchecked.", "properties": {"barrier for holes": {"bar": "missed, with an error in a change of 0.63 eV, where 0.5 was allowed and predicting no change gives 1.03", "least_change_taken_as_resolved": "0.65 eV"}}, "failed": {"barrier for electrons": "an error in a change of 1.63 eV, against a bar of 0.50 and 1.60 for predicting no change"}}, "known_limit": "Against 12 measured cases on GaN and SiC, ten of this method's conduction edges were within about 0.8 eV, as often high as low. MgO's was about 3 eV too low, and that of an oxide of Al and Ti 1.5 eV too high. So a change in the barrier for electrons between insulators was no better than predicting none. Where our DFT code holds a lanthanide's 4f shell in the core, it uses pslibrary's PAW files with an added f projector. That projector was set by agreement with VASP, so a repeat in VASP isn't wholly independent.", "caveats": ["The learned potential treated Pr as La. DFT has Pr with its 4f shell in the core, so the edges leave out any 4f levels.", "By our own rule, a cell is partly crystallised if its cations' strongest Bragg peak is over half a perfect crystal's. Glassy ones have 0.15 to 0.4 of it, and some lie between.", "The hybrid's gaps of these glasses can miss those of real films by about 2 eV either way. Silica's is 9.9 eV against a measured 8.9 (Afanas'ev and Stesmans, 2000), and MgO's barriers on GaN are 2.3 eV for holes and 0.1 for electrons, against a measured 1.2 and 2.8 (Supardan and colleagues, 2019)."], "quench_ps": 13.8, "partly_crystallised": false, "density_g_cm3": 7.618, "optical_permittivity_zz": 4.68, "gap_ev": {"r2scan": 3.171, "hse06": 3.928, "dielectric_dependent_pbe0": 4.38, "dielectric_dependent_pbe0_with_vibrations": 4.126}, "cations": {"Hf": {"anions_around": 5.474, "median_bond_angstrom": 2.082}, "Pr": {"anions_around": 6.579, "median_bond_angstrom": 2.465}}, "largest_force_left_ev_angstrom": 0.063, "structure_from_learned_potential": {"lattice_angstrom": [[11.544, 0.0, 0.0], [0.0, 11.544, 0.0], [0.0, 0.0, 11.544]], "sites_fractional": [["N", 0.2904, 0.9994, 0.7121], ["Hf", 0.1134, 0.5163, 0.347], ["Hf", 0.2328, 0.3225, 0.4912], ["Hf", 0.7867, 0.857, 0.1275], ["O", 0.5652, 0.3546, 0.4468], ["O", 0.0861, 0.6068, 0.6995], ["Pr", 0.0792, 0.8997, 0.1212], ["Hf", 0.9311, 0.4392, 0.9425], ["Hf", 0.6648, 0.8281, 0.8297], ["Pr", 0.6492, 0.424, 0.6207], ["O", 0.4551, 0.1596, 0.1404], ["N", 0.8975, 0.8375, 0.2673], ["Hf", 0.5565, 0.9124, 0.3439], ["Pr", 0.2622, 0.6144, 0.6134], ["N", 0.8935, 0.0781, 0.5159], ["O", 0.8296, 0.8577, 0.8041], ["O", 0.3859, 0.7656, 0.7565], ["O", 0.6061, 0.9601, 0.7428], ["Pr", 0.4109, 0.3727, 0.1701], ["O", 0.4473, 0.1957, 0.8509], ["Pr", 0.2936, 0.1069, 0.0093], ["Hf", 0.9659, 0.2406, 0.4827], ["O", 0.751, 0.6873, 0.139], ["O", 0.5819, 0.4595, 0.8195], ["N", 0.2883, 0.3395, 0.6556], ["Pr", 0.2735, 0.76, 0.3286], ["O", 0.116, 0.8289, 0.7358], ["O", 0.1502, 0.119, 0.1606], ["N", 0.9402, 0.2571, 0.9499], ["Hf", 0.9849, 0.7606, 0.3958], ["O", 0.4458, 0.9615, 0.9949], ["O", 0.3696, 0.7497, 0.4998], ["Pr", 0.8276, 0.0501, 0.3228], ["O", 0.6904, 0.9199, 0.9848], ["N", 0.8989, 0.2458, 0.3112], ["O", 0.5763, 0.4834, 0.2325], ["Hf", 0.7238, 0.7323, 0.5488], ["O", 0.2865, 0.4906, 0.4057], ["O", 0.0332, 0.5755, 0.9988], ["N", 0.6431, 0.8723, 0.4877], ["Pr", 0.7146, 0.0828, 0.6148], ["Pr", 0.0665, 0.9894, 0.603], ["O", 0.4801, 0.1482, 0.6009], ["O", 0.5419, 0.3695, 0.027], ["O", 0.6839, 0.2523, 0.7359], ["Hf", 0.9259, 0.6315, 0.1449], ["O", 0.1768, 0.9551, 0.9544], ["O", 0.4278, 0.0137, 0.4038], ["Hf", 0.5866, 0.2841, 0.8791], ["O", 0.6677, 0.1627, 0.9782], ["O", 0.2476, 0.7234, 0.9795], ["Pr", 0.8409, 0.0616, 0.9186], ["N", 0.8482, 0.471, 0.1], ["O", 0.0759, 0.4126, 0.8277], ["O", 0.3413, 0.6015, 0.1749], ["O", 0.8217, 0.3706, 0.5138], ["N", 0.6459, 0.7018, 0.7021], ["O", 0.9763, 0.2798, 0.6616], ["Hf", 0.3365, 0.1718, 0.7181], ["N", 0.0731, 0.4006, 0.4667], ["O", 0.9882, 0.0645, 0.7798], ["N", 0.1412, 0.1654, 0.4894], ["O", 0.6893, 0.5857, 0.4626], ["O", 0.2766, 0.4289, 0.0058], ["Hf", 0.2021, 0.5781, 0.0721], ["Pr", 0.6538, 0.5357, 0.0447], ["Pr", 0.0153, 0.2684, 0.1514], ["Pr", 0.4225, 0.7776, 0.0735], ["N", 0.6533, 0.9641, 0.2069], ["Hf", 0.5735, 0.0498, 0.071], ["Pr", 0.7713, 0.4229, 0.3283], ["O", 0.5618, 0.6991, 0.9293], ["Hf", 0.2511, 0.8669, 0.8241], ["O", 0.8952, 0.0119, 0.1017], ["Hf", 0.4973, 0.6129, 0.7751], ["O", 0.1283, 0.6622, 0.4447], ["Hf", 0.2463, 0.3989, 0.8318], ["O", 0.8525, 0.5236, 0.8191], ["O", 0.6501, 0.115, 0.4159], ["Hf", 0.5, 0.1935, 0.4399], ["N", 0.2166, 0.2183, 0.8512], ["O", 0.2779, 0.9028, 0.1926], ["O", 0.3353, 0.5448, 0.7993], ["O", 0.1098, 0.892, 0.4003], ["O", 0.9303, 0.7791, 0.0318], ["O", 0.3473, 0.2499, 0.3654], ["Pr", 0.2391, 0.067, 0.3336], ["O", 0.4794, 0.5514, 0.6075], ["O", 0.1313, 0.4417, 0.1907], ["O", 0.1043, 0.6818, 0.1984], ["Pr", 0.975, 0.7201, 0.8306], ["Pr", 0.4527, 0.9008, 0.6132], ["Hf", 0.0435, 0.2249, 0.8101], ["O", 0.938, 0.5857, 0.3228], ["Pr", 0.4926, 0.5771, 0.3984], ["O", 0.8972, 0.7569, 0.5432], ["O", 0.4853, 0.7687, 0.2809], ["Pr", 0.9624, 0.4764, 0.6389]]}, "structure_after_r2scan": {"lattice_angstrom": [[11.657, 0.256, 0.02], [0.256, 11.411, 0.049], [0.02, 0.049, 11.481]], "sites_fractional": [["N", 0.2904, 0.9894, 0.703], ["Hf", 0.1224, 0.5143, 0.3429], ["Hf", 0.2189, 0.3111, 0.4945], ["Hf", 0.7921, 0.8664, 0.1248], ["O", 0.551, 0.3486, 0.4292], ["O", 0.0909, 0.6025, 0.7056], ["Pr", 0.0742, 0.9064, 0.1264], ["Hf", 0.9494, 0.4511, 0.9312], ["Hf", 0.6531, 0.8367, 0.8309], ["Pr", 0.6431, 0.3954, 0.6093], ["O", 0.4567, 0.1649, 0.1422], ["N", 0.8992, 0.8496, 0.2684], ["Hf", 0.5584, 0.9135, 0.3444], ["Pr", 0.2679, 0.5866, 0.6198], ["N", 0.8834, 0.0826, 0.5183], ["O", 0.8071, 0.8665, 0.7651], ["O", 0.37, 0.7442, 0.7503], ["O", 0.5736, 0.9631, 0.7513], ["Pr", 0.4336, 0.3753, 0.1752], ["O", 0.4366, 0.2486, 0.8425], ["Pr", 0.2887, 0.0944, 0.028], ["Hf", 0.9514, 0.2466, 0.4886], ["O", 0.7628, 0.695, 0.134], ["O", 0.6117, 0.4616, 0.8157], ["N", 0.2747, 0.3252, 0.6582], ["Pr", 0.2678, 0.7579, 0.3327], ["O", 0.1075, 0.8342, 0.7362], ["O", 0.1398, 0.1163, 0.1672], ["N", 0.941, 0.2659, 0.9404], ["Hf", 0.9818, 0.7606, 0.3966], ["O", 0.4519, 0.9604, 0.9999], ["O", 0.3688, 0.724, 0.4992], ["Pr", 0.82, 0.061, 0.3217], ["O", 0.7004, 0.9295, 0.9782], ["N", 0.8879, 0.2552, 0.312], ["O", 0.5944, 0.4971, 0.2287], ["Hf", 0.7201, 0.7281, 0.559], ["O", 0.284, 0.4787, 0.4143], ["O", 0.0424, 0.5907, 0.9927], ["N", 0.6412, 0.8683, 0.4908], ["Pr", 0.7011, 0.0573, 0.6139], ["Pr", 0.0607, 0.9916, 0.6013], ["O", 0.4852, 0.1553, 0.6026], ["O", 0.556, 0.3795, 0.0265], ["O", 0.686, 0.2296, 0.7371], ["Hf", 0.9357, 0.6364, 0.1387], ["O", 0.1814, 0.9448, 0.9586], ["O", 0.4206, 0.0029, 0.4105], ["Hf", 0.5919, 0.2923, 0.8771], ["O", 0.6658, 0.1673, 0.9801], ["O", 0.2643, 0.7124, 0.9795], ["Pr", 0.8438, 0.0806, 0.9141], ["N", 0.8655, 0.4765, 0.0932], ["O", 0.1071, 0.4076, 0.8575], ["O", 0.3338, 0.5993, 0.1936], ["O", 0.817, 0.3808, 0.514], ["N", 0.6179, 0.7182, 0.6982], ["O", 0.9818, 0.3076, 0.6642], ["Hf", 0.3385, 0.1616, 0.7191], ["N", 0.0647, 0.4006, 0.4555], ["O", 0.9923, 0.0756, 0.7773], ["N", 0.1268, 0.1601, 0.4934], ["O", 0.6849, 0.5851, 0.4709], ["O", 0.296, 0.422, 0.0259], ["Hf", 0.208, 0.5772, 0.0729], ["Pr", 0.6688, 0.5405, 0.0388], ["Pr", 0.0031, 0.2732, 0.1497], ["Pr", 0.4212, 0.7764, 0.0816], ["N", 0.6537, 0.9653, 0.2052], ["Hf", 0.5753, 0.0516, 0.0693], ["Pr", 0.7805, 0.4469, 0.3218], ["O", 0.5617, 0.6989, 0.933], ["Hf", 0.2457, 0.8609, 0.8189], ["O", 0.8943, 0.0284, 0.1019], ["Hf", 0.5016, 0.6061, 0.7759], ["O", 0.1244, 0.6575, 0.4469], ["Hf", 0.2757, 0.3754, 0.8543], ["O", 0.8687, 0.5452, 0.8102], ["O", 0.6369, 0.0984, 0.412], ["Hf", 0.4896, 0.1873, 0.4372], ["N", 0.2243, 0.1955, 0.8596], ["O", 0.2768, 0.9045, 0.1929], ["O", 0.3528, 0.5189, 0.8027], ["O", 0.1081, 0.8915, 0.4016], ["O", 0.9335, 0.7932, 0.0234], ["O", 0.3328, 0.2381, 0.3696], ["Pr", 0.2314, 0.0617, 0.3403], ["O", 0.4866, 0.5346, 0.6115], ["O", 0.1172, 0.446, 0.182], ["O", 0.1065, 0.6896, 0.1983], ["Pr", 0.9688, 0.7297, 0.823], ["Pr", 0.4481, 0.8752, 0.6113], ["Hf", 0.054, 0.2324, 0.8054], ["O", 0.9388, 0.5934, 0.3197], ["Pr", 0.4929, 0.5748, 0.4029], ["O", 0.8959, 0.7321, 0.546], ["O", 0.4848, 0.7705, 0.2845], ["Pr", 0.9596, 0.5064, 0.612]]}, "run_times": ["r²SCAN and HSE06 on the channel's crystal in our DFT code (4 atoms): 11 s on 16 vCPUs (Intel Xeon).", "melt, quench and vibrations of the glass with PET-MAD, 6 runs (98 atoms): 1,657 to 2,570 s each on 4 vCPUs (AMD EPYC).", "r²SCAN relaxation of the glass in our DFT code, 6 runs (98 atoms): 226 to 1,152 s each on 16 vCPUs (Intel Xeon).", "levels of the glass in our DFT code, once with HSE06 and twice with dielectric-dependent PBE0, 6 runs (98 atoms): 618 to 1,307 s each on 16 vCPUs (Intel Xeon).", "melt and quench of the insulator on the channel with PET-MAD, 10 runs (280 atoms): 1,092 to 2,115 s each on 16 vCPUs (AMD EPYC).", "r²SCAN relaxation of the stack in our DFT code, 10 runs (370 atoms): 598 to 1,715 s each on 16 vCPUs (Intel Xeon)."]}